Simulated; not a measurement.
{"formula": "K2Cd(SeO3)2", "space_group": "R-3m", "property": "point defect", "of": {"defect": "Tb on Cd's site"}, "method": {"name": "HSE06 supercell at one k-point, with the atoms held where r²SCAN left them after a search in PBEsol, and corrected for its size, with the 4f electrons of Tb held in the core, as many as Tb³⁺ has", "program": "VASP 6.6.1, with our DFT code for the band gap and the permittivities, and pydefect 0.10.1 for the correction", "known_error": "This sort of defect wasn't checked systematically, but donors' levels deeper than 0.1 eV were 0.3 eV from measured ones on average, and anion vacancies' 0.5 eV; any level at which the 4f shell of Tb gains or loses an electron is missing, and so is any charge that needs one."}, "notes": ["Charges from +1 to −1 were calculated, in a supercell of 66 atoms whose images lie 10.7 Å apart. There, at one mean-value k-point, away from Γ, VASP relaxed eleven defect structures with PBEsol, and then, with r²SCAN, the best at each charge that the defect held. A relaxation stops, often at its first step in the second functional, once it is predicted to gain under 4 meV more in the first or 8 meV in the second, and that gain is counted. One that runs out of steps may have up to 50 meV left. The size correction (after Kumagai and Oba) uses a static permittivity of 5.0 to 10.4 by axis.", "The 4f electrons of Tb are held in the core, so any band edge, level or trapping that they would bring is left out.", "This Tb has its usual valence at a charge of +1, so at −1 the last electrons may be trapped on the host's atoms beside it. Only the nearest neighbours are listed, so longer bonds may be left out.", "The remaining notes are on the crystal's structure and ground state.", "The gap in r²SCAN is typically 20 to 30% too narrow, by our tests."], "caution": "Some of these results are doubtful; see the notes after them.", "structure": {"cell": {"a": 5.699, "c": 18.914}, "sites": [["K", "6c", 0, 0, 0.196], ["Cd", "3a", 0, 0, 0], ["Se", "6c", 0, 0, 0.3762], ["O", "18h", 0.1561, 0.8439, 0.5861]], "relaxed_in": "r²SCAN", "starting_structure": "a measured one from the Crystallography Open Database"}, "values": {"host_band_gap_eV": 5.47, "stable_charges": [1, -1], "transition_levels": [{"charges": "+1/-1", "above_valence_band_eV": 4.37, "below_conduction_band_eV": 1.1}]}, "ground_state": {"method": "r²SCAN", "program": "our DFT code", "energy_above_hull_meV_per_atom": 0, "magnetic_order": "none"}, "notes_on_the_results": {"notes": ["VASP then ran HSE06 on three of the defect's structures and on the perfect cell, with the atoms held. Those are the states that were stable in r²SCAN or might become so, and the hybrid hasn't tested any other charge. The valence-band top is the perfect cell's highest level, moved by r²SCAN's step from its k-point to the true top, and the gap of 5.5 eV is HSE06's by our DFT code.", "As the Fermi level rises through the gap, the defect's charge goes from +1 to −1. (+1/−1) lies 4.37 eV above the valence-band top and 1.10 eV below the conduction-band bottom. It takes more than one electron at once (negative U), and there the charge 0 lies 0.43 eV higher.", "Counting from the valence-band top, the study from r²SCAN's energies, in the same gap, has (+1/−1) at 4.24 eV.", "At a charge of +1, it has 6 O at 2.27 Å, where Cd had 6 O at 2.32 Å. At a charge of −1, it has 6 O at 2.17 to 2.46 Å, where Cd had 6 O at 2.32 Å, and lies 0.4 Å off the site, and 2 O atoms have moved 1.0 Å off their sites.", "HSE06 often makes so wide a gap too narrow, by a few tenths of an eV or, in the widest, by over 2 eV, so levels may lie further from one edge or both than is given, and one just inside the true gap may be missed."]}, "run_times": {"this_property": ["Our DFT code, r²SCAN single point (11 atoms, 4×4×4 k-mesh): 6 s on 4 vCPUs (Intel Xeon).", "Our DFT code, HSE06 single point with band energies (11 atoms, 36 k-points, bands at 3 k-points): 32 s on 16 vCPUs (Intel Xeon).", "Our DFT code, r²SCAN single point with band energies (11 atoms, 100 k-points, bands at 4 k-points): 9 s on 4 vCPUs (Intel Xeon).", "Our DFT code, r²SCAN DFPT Γ-point phonons, permittivity and Born charges with their ground state (11 atoms, 4×4×4 k-mesh, further k-points of its own for the field's response): 27 s on 16 vCPUs (Intel Xeon).", "pydefect, finite-size charge corrections, 12 runs: 2 to 3 s each on 4 vCPUs, summing to 27 s.", "Its runs, timed or not, include those on the perfect crystal, and the semilocal search for the defect's structures."]}}